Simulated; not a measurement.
{"formula": "C16H16O5S", "space_group": "P-1", "property": "point defect", "of": {"defect": "Cl on O's site", "site": ["O", "2i", 0.0983, 0.2287, 0.453]}, "method": {"name": "HSE06 supercell at one k-point, with the atoms held where r²SCAN+rVV10 left them after a search in PBEsol, and corrected for its size", "program": "VASP 6.6.1, with our DFT code for the band gap and the permittivities, and pydefect 0.10.1 for the correction"}, "notes": ["Charges from +1 to −1 were calculated, in a supercell of 76 atoms whose images lie 8.4 Å apart. There, at one mean-value k-point, away from Γ, VASP relaxed twelve defect structures with PBEsol, and then, with r²SCAN+rVV10, the best at each charge that the defect held. A relaxation stops, often at its first step in the second functional, once it is predicted to gain under 4 meV more in the first or 8 meV in the second, and that gain is counted. One that runs out of steps may have up to 50 meV left. The size correction (after Kumagai and Oba) uses a static permittivity of 3.1 to 3.7 by axis. Of three sites it is on the one that is lowest at a charge of +1, by 0.73 and 1.10 eV in PBEsol. Its other charges were started only there, and on another site its levels may differ. Of the five sites that O has, only three were calculated.", "Only the nearest neighbours are listed, so longer bonds may be left out.", "The remaining notes are on the crystal's structure and ground state.", "In a crystal of molecules, the gap in r²SCAN+rVV10 was typically 35 to 45% narrower than by G₀W₀ in our tests."], "caution": "Some of these results are doubtful; see the notes after them.", "values": {"host_band_gap_eV": 3.81, "stable_charges": [1, 0], "further_charges_may_be_stable": true, "transition_levels": [{"charges": "+1/0", "above_valence_band_eV": 1.13, "below_conduction_band_eV": 2.68}]}, "structure": {"cell": {"a": 8.413, "b": 9.443, "c": 9.797, "alpha": 75.25, "beta": 84.42, "gamma": 70.13}, "sites": [["C", "2i", 0.0126, 0.0578, 0.2875], ["C", "2i", 0.0385, 0.0155, 0.797], ["C", "2i", 0.0293, 0.5796, 0.1916], ["C", "2i", 0.046, 0.7752, 0.5426], ["C", "2i", 0.1036, 0.8525, 0.6301], ["C", "2i", 0.1597, 0.503, 0.0946], ["C", "2i", 0.2089, 1.0005, 0.7985], ["C", "2i", 0.2156, 0.3415, 0.1167], ["C", "2i", 0.2288, 0.5889, 0.9824], ["C", "2i", 0.2756, 0.8398, 0.6318], ["C", "2i", 0.3275, 0.9141, 0.7166], ["C", "2i", 0.3356, 0.2666, 0.0288], ["C", "2i", 0.3502, 0.5158, 0.8937], ["C", "2i", 0.364, 0.3372, 0.5735], ["C", "2i", 0.4017, 0.3555, 0.917], ["C", "2i", 0.4426, 0.2631, 0.4539], ["H", "2i", -0.0347, 0.701, 0.1424], ["H", "2i", 0.0538, 0.9164, 0.1398], ["H", "2i", 0.0648, 0.4791, 0.7786], ["H", "2i", 0.0878, 0.5752, 0.2883], ["H", "2i", 0.1451, 0.0449, 0.2928], ["H", "2i", 0.1412, 0.7183, 0.4706], ["H", "2i", 0.1639, 0.2746, 0.2051], ["H", "2i", 0.1883, 0.7142, 0.9641], ["H", "2i", 0.2519, 0.0557, 0.865], ["H", "2i", 0.2286, 0.3563, 0.5776], ["H", "2i", 0.3772, 0.1414, 0.0466], ["H", "2i", 0.4068, 0.5815, 0.8085], ["H", "2i", 0.3802, 0.3348, 0.3548], ["H", "2i", 0.3899, 0.4449, 0.5645], ["H", "2i", 0.4283, 0.1488, 0.474], ["H", "2i", 0.459, 0.9038, 0.721], ["O", "2i", 0.0983, 0.2287, 0.453], ["O", "2i", 0.3536, 0.888, 0.1215], ["O", "2i", 0.3711, 0.632, 0.2823], ["O", "2i", 0.3827, 0.7495, 0.5522], ["O", "2i", 0.4342, 0.2263, 0.7038], ["S", "2i", 0.4522, 0.7371, 0.1983]], "relaxed_in": "r²SCAN+rVV10", "starting_structure": "a measured one from the Crystallography Open Database"}, "ground_state": {"method": "r²SCAN+rVV10", "program": "our DFT code", "energy_above_hull_meV_per_atom": 226, "magnetic_order": "none"}, "notes_on_the_results": {"notes": ["VASP then ran HSE06 on three of the defect's structures and on the perfect cell, with the atoms held. Those are the states that were stable in r²SCAN or might become so, and the hybrid hasn't tested any other charge. The valence-band top is the perfect cell's highest level, moved by r²SCAN's step from its k-point to the true top, and the gap of 3.8 eV is HSE06's by our DFT code.", "A charge of −1 isn't counted, since its last carriers may belong to the host, and stay near the defect only in so small a cell. But it may be a real state of the defect.", "As the Fermi level rises through the gap, the defect's charge seems to go from +1 to 0, then −1. (+1/0) lies 1.13 eV above the valence-band top and 2.68 eV below the conduction-band bottom. (0/−1) isn't settled, and came out 3.69 eV above the valence-band top and 0.12 eV below the conduction-band bottom.", "Counting from the valence-band top, the study from r²SCAN+rVV10's energies, in the same gap, has (+1/0) at 1.06 eV.", "At a charge of +1, it has 1 C at 1.65 Å, where O had 1 C at 1.22 Å, and lies 0.3 Å off the site. At a charge of 0, with one unpaired electron and 35% of the atoms' spin on one C, it has 1 C at 1.68 Å, where O had 1 C at 1.22 Å, and lies 0.4 Å off the site. At a charge of −1, it has 1 C at 1.71 Å, where O had 1 C at 1.22 Å, and lies 0.5 Å off the site.", "At a charge of −1 the extra electrons spread widely from each of the search's usual starting structures that settled in PBEsol, whose conduction band lies too low. A DX centre isn't ruled out.", "HSE06 often makes so wide a gap too narrow, by a few tenths of an eV or, in the widest, by over 2 eV, so levels may lie further from one edge or both than is given, and one just inside the true gap may be missed."], "on_the_method": {"known_error": "Twenty donors' levels were 0.13 eV from measured ones on average, but the eight deeper than 0.1 eV were 0.3 off and the worst 1.2."}}, "run_times": {"this_property": ["Our DFT code, r²SCAN single point, 2 runs (76 atoms): 13 s (18 k-points) and 48 s (64 k-points) on 16 vCPUs (Intel Xeon).", "Our DFT code, r²SCAN single point with band energies, 3 runs (76 atoms): from 34 s (18 k-points, bands at 52 k-points) to 53 s (18 k-points, bands at 68 k-points) on 16 vCPUs (Intel Xeon), summing to 2.0 min.", "Our DFT code, HSE06 single point with band energies (76 atoms, 12 k-points, bands at 2 k-points): 2.9 min on 32 vCPUs (Intel Xeon).", "Our DFT code, r²SCAN DFPT Γ-point phonons, permittivity and Born charges with their ground state (76 atoms, 24 k-points, further k-points of its own for the field's response): 7.8 min on 16 vCPUs (Intel Xeon).", "pydefect, finite-size charge corrections, 13 runs: 2 to 3 s each on 4 vCPUs (AMD EPYC), summing to 33 s.", "Its runs, timed or not, include those on the perfect crystal, and the semilocal search for the defect's structures."]}}